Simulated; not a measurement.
{"formula": "Li4Zn(NH2)6", "space_group": "C222_1", "property": "phonon spectrum", "method": {"name": "harmonic phonons by finite displacements in r²SCAN", "program": "The DFT code for the forces and phonopy 4.13 for the interpolation, with our own scripts for the force constants and sums", "known_error": "In our tests of r²SCAN on insulators without moments, the highest optical frequency at Γ, without any longitudinal shift, was typically 1.3% from the measured one (91 crystals) and the entropy at 298 K 1.2% (62), with nine in ten within about 6 and 4%, but one soft polar mode was 30% too low."}, "notes": ["The force constants are from frozen waves at 6 distinct wavevectors, on a superlattice that is at least 9 Å across.", "The LO–TO splitting is from Born charges and ε∞ found by perturbation theory with r²SCAN.", "On a superlattice under 10 Å across the displacements may be off by 5% or more, since it has few of the long waves on which they rest.", "The sums over the modes are given whether or not the crystal survives to each temperature, and leave out anharmonicity and thermal expansion.", "An instability between the calculated wavevectors could be missed, as could a weak one to a uniform strain.", "The Debye temperature is that of a Debye spectrum with the same mean frequency, and can lie far from the usual one, which rests on the sound waves.", "The dispersion's lines are in the reciprocal axes of the conventional cell, and run from Γ up to the wave that doubles the primitive cell. A point with * is interpolated, which is least sure for the lowest branches, and can make a real mode imaginary. At ζ = 0 the longitudinal modes have their shift for that direction. On a superlattice under 10 Å across, a low mode with * can be off by half or more, as one was in our test of HfVGe. Only the lowest and the highest modes are listed, and … stands for the rest.", "Wavevectors q are in the reciprocal axes of the conventional cell. After ≡ comes the shortest equivalent one.", "The remaining notes are on the crystal's structure and ground state.", "The gap in r²SCAN is typically 20 to 30% too narrow, by our tests."], "values": {"has_imaginary_modes": false, "highest_frequency_cm-1": 3509, "optical_frequencies_at_gamma_cm-1": [57, 75, 76, 96, 103, 116, 116, 132, 144, 151, 152, 159, 174, 186, 190, 192, 193, 219, 237, 238, 242, 243, 249, 249, 259, 275, 281, 284, 301, 304, 311, 319, 325, 326, 327, 334, 340, 343, 345, 351, 359, 360, 361, 361, 377, 388, 390, 395, 396, 397, 403, 405, 410, 412, 413, 427, 427, 429, 440, 451, 451, 458, 461, 465, 468, 468, 482, 499, 507, 534, 537, 541, 547, 561, 571, 604, 619, 630, 646, 659, 666, 672, 674, 679, 694, 699, 704, 713, 724, 734, 742, 748, 764, 767, 785, 790, 803, 815, 819, 1522, 1524, 1526, 1532, 1554, 1556, 1566, 1582, 1583, 1587, 1607, 1610, 3407, 3408, 3408, 3409, 3430, 3430, 3430, 3430, 3434, 3435, 3435, 3435, 3476, 3476, 3476, 3477, 3504, 3505, 3506, 3506, 3506, 3508, 3509, 3509], "frequencies_at_zone_boundary_cm-1": {"q = (0, 0, 1/2)": [42, 42, 50, 50, 65, 65, 106, 106, 115, 115, 139, 139, 149, 149, 152, 152, 186, 186, 205, 205, 232, 232, 237, 237, 244, 244, 252, 252, 278, 278, 296, 296, 308, 308, 323, 323, 328, 328, 343, 343, 351, 351, 351, 351, 363, 363, 364, 364, 380, 380, 399, 399, 404, 404, 409, 409, 414, 414, 422, 422, 446, 446, 451, 451, 459, 459, 462, 462, 496, 496, 518, 518, 535, 535, 550, 550, 564, 564, 607, 607, 640, 640, 666, 666, 675, 675, 688, 688, 698, 698, 734, 734, 738, 738, 754, 754, 779, 779, 792, 792, 814, 814, 1527, 1527, 1536, 1536, 1538, 1538, 1578, 1578, 1597, 1597, 1602, 1602, 3408, 3408, 3409, 3409, 3430, 3430, 3430, 3430, 3435, 3435, 3435, 3435, 3476, 3476, 3477, 3477, 3504, 3504, 3506, 3506, 3508, 3508, 3509, 3509], "q = (1, 0, 0) ≡ (0, 1, 0)": [56, 58, 62, 69, 69, 76, 106, 108, 108, 125, 128, 142, 143, 149, 154, 161, 164, 184, 189, 202, 218, 226, 231, 241, 245, 254, 263, 264, 277, 278, 286, 300, 303, 312, 320, 323, 327, 329, 335, 337, 342, 350, 350, 354, 357, 359, 364, 380, 389, 390, 392, 397, 399, 400, 401, 408, 413, 425, 430, 434, 439, 447, 450, 458, 459, 467, 468, 468, 494, 496, 501, 523, 527, 549, 555, 560, 560, 562, 610, 622, 634, 652, 659, 665, 668, 678, 684, 690, 695, 718, 719, 734, 737, 740, 763, 765, 776, 784, 785, 804, 818, 825, 1522, 1524, 1526, 1533, 1551, 1558, 1565, 1579, 1590, 1591, 1592, 1617, 3407, 3407, 3409, 3409, 3430, 3430, 3430, 3430, 3434, 3435, 3435, 3435, 3475, 3476, 3476, 3477, 3504, 3505, 3506, 3506, 3506, 3508, 3509, 3509], "q = (1, 0, 1/2) ≡ (0, 1, 1/2)": [60, 60, 65, 65, 88, 88, 101, 101, 113, 113, 139, 139, 149, 149, 153, 153, 160, 160, 214, 214, 219, 219, 242, 242, 249, 249, 253, 253, 279, 279, 295, 295, 303, 303, 321, 321, 332, 332, 343, 343, 352, 352, 352, 352, 358, 358, 369, 369, 377, 377, 398, 398, 403, 403, 407, 407, 415, 415, 430, 430, 451, 451, 454, 454, 458, 458, 471, 471, 480, 480, 519, 519, 544, 544, 547, 547, 570, 570, 607, 607, 651, 651, 663, 663, 679, 679, 684, 684, 692, 692, 732, 732, 736, 736, 761, 761, 779, 779, 803, 803, 812, 812, 1527, 1527, 1534, 1534, 1540, 1540, 1581, 1581, 1587, 1587, 1607, 1607, 3407, 3407, 3409, 3409, 3430, 3430, 3430, 3430, 3435, 3435, 3435, 3435, 3476, 3476, 3476, 3476, 3504, 3504, 3506, 3506, 3508, 3508, 3509, 3509], "q = (1/2, 1/2, 0)": [64, 68, 71, 79, 92, 94, 109, 113, 116, 129, 142, 142, 146, 149, 156, 165, 176, 188, 196, 197, 212, 214, 215, 234, 240, 252, 258, 270, 283, 298, 303, 304, 311, 318, 322, 324, 326, 327, 336, 340, 343, 345, 354, 364, 367, 382, 384, 387, 393, 398, 401, 405, 410, 413, 416, 416, 419, 426, 427, 438, 441, 442, 445, 446, 452, 456, 464, 466, 478, 500, 507, 519, 526, 533, 533, 539, 558, 586, 588, 589, 639, 643, 648, 655, 661, 669, 677, 693, 695, 700, 708, 713, 726, 730, 738, 744, 775, 781, 788, 792, 801, 810, 1545, 1546, 1550, 1552, 1556, 1561, 1563, 1566, 1584, 1586, 1591, 1595, 3407, 3408, 3409, 3409, 3430, 3430, 3431, 3431, 3434, 3435, 3435, 3435, 3476, 3476, 3476, 3477, 3505, 3505, 3506, 3506, 3507, 3507, 3508, 3509], "q = (1/2, 1/2, 1/2)": [69, 69, 74, 74, 98, 98, 109, 109, 130, 130, 138, 138, 147, 147, 154, 154, 174, 174, 203, 203, 213, 213, 235, 235, 240, 240, 262, 262, 292, 292, 303, 303, 316, 316, 323, 323, 327, 327, 336, 336, 351, 351, 360, 360, 369, 369, 386, 386, 397, 397, 401, 401, 409, 409, 415, 415, 420, 420, 430, 430, 440, 440, 446, 446, 459, 459, 463, 463, 490, 490, 518, 518, 524, 524, 542, 542, 572, 572, 589, 589, 636, 636, 657, 657, 666, 666, 684, 684, 699, 699, 709, 709, 726, 726, 739, 739, 781, 781, 788, 788, 806, 806, 1544, 1544, 1554, 1554, 1560, 1560, 1570, 1570, 1576, 1576, 1595, 1595, 3407, 3407, 3409, 3409, 3430, 3430, 3431, 3431, 3435, 3435, 3435, 3435, 3476, 3476, 3477, 3477, 3505, 3505, 3506, 3506, 3506, 3506, 3509, 3509]}, "dispersion_cm-1": {"(ζ, 0, 0)": {"ζ = 0": [0, 0, 0, 57, 75, 77, 96, 103, 116, 116, 132, 144, 151, 152, 160, 174, 186, "…", 3506, 3507, 3508, 3509, 3509], "ζ = 1/2*": [65, 71, 72, 78, 89, 100, 101, 110, 123, 126, 140, 142, 148, 148, 158, "…", 3506, 3507, 3507, 3508, 3509], "ζ = 1": [56, 58, 62, 69, 69, 76, 106, 108, 109, 125, 128, 142, 143, 149, 154, "…", 3505, 3506, 3506, 3506, 3508, 3509, 3509]}, "(0, ζ, 0)": {"ζ = 0": [0, 0, 0, 57, 75, 76, 96, 103, 116, 116, 132, 144, 151, 152, 159, 174, 186, 190, "…", 3506, 3507, 3508, 3509, 3509], "ζ = 1/2*": [33, 34, 62, 64, 71, 89, 91, 91, 108, 123, 132, 142, 149, 154, 162, "…", 3506, 3506, 3508, 3509, 3509], "ζ = 1": [56, 58, 62, 69, 69, 76, 106, 108, 109, 125, 128, 142, 143, 149, 154, "…", 3505, 3506, 3506, 3506, 3508, 3509, 3509]}, "(0, 0, ζ)": {"ζ = 0": [0, 0, 0, 58, 75, 76, 96, 103, 116, 116, 133, 145, 151, 152, 159, 174, 187, 190, "…", 3506, 3507, 3508, 3509, 3509], "ζ = 1/4*": [23, 26, 39, 54, 68, 74, 99, 105, 115, 117, 134, 143, 151, 151, 154, "…", 3506, 3507, 3508, 3509, 3509], "ζ = 1/2": [42, 42, 50, 50, 65, 65, 106, 106, 115, 115, 139, 139, 149, 149, 152, 152, 186, 186, 205, 205, 232, 232, 237, 237, 244, 244, 252, 252, 278, 278, "…", 3477, 3477, 3504, 3504, 3506, 3506, 3508, 3508, 3509, 3509]}}, "density_of_states": {"bin_width_cm-1": 200, "percent_of_modes": [14, 23, 20, 15, 2, 0, 0, 8, 1, 0, 0, 0, 0, 0, 0, 0, 0, 17]}, "mean_frequency_cm-1": 1042, "mean_frequency_by_element_cm-1": {"Li": 404, "Zn": 163, "N": 468, "H": 1616}, "debye_temperature_of_the_mean_frequency_K": 2000, "widest_gap_cm-1": 1790, "branch_groups": [{"branches": 102, "range_cm-1": [0, 825], "kinetic_energy_percent": {"H": 38, "N": 33, "Li": 24}}, {"branches": 12, "range_cm-1": [1522, 1617], "kinetic_energy_percent": {"H": 93}}, {"branches": 4, "range_cm-1": [3407, 3409], "kinetic_energy_percent": {"H": 95}}, {"branches": 8, "range_cm-1": [3430, 3435], "kinetic_energy_percent": {"H": 95}}, {"branches": 4, "range_cm-1": [3475, 3477], "kinetic_energy_percent": {"H": 92}}, {"branches": 8, "range_cm-1": [3503, 3509], "kinetic_energy_percent": {"H": 92}}], "zero_point_energy_meV_per_atom": 193.9, "vibrational_free_energy_meV_per_atom": {"50 K": 194, "100 K": 193, "200 K": 188, "298 K": 178, "600 K": 121, "1000 K": 5}, "vibrational_entropy_J_per_K_mol_atoms": {"50 K": 0.8, "100 K": 2.7, "200 K": 7.5, "298 K": 12.1, "600 K": 23.0, "1000 K": 32.6}, "isochoric_heat_capacity_J_per_K_mol_atoms": {"50 K": 1.6, "100 K": 4.4, "200 K": 9.8, "298 K": 13.2, "600 K": 17.6, "1000 K": 20.0}, "isochoric_specific_heat_at_298_K_J_per_g_K": 1.6, "mean_on_site_force_constant_N_per_m": {"Li": 76, "Zn": 181, "N": 549, "H": 256}, "rms_displacement_along_one_axis_at_298_K_Å": {"Li": 0.137, "Zn": 0.126, "N": 0.129, "H": 0.212}, "rms_displacement_along_one_axis_at_0_K_Å": {"Li": 0.088, "Zn": 0.052, "N": 0.072, "H": 0.156}, "rms_displacement_by_axis_at_298_K_Å": {"Li": {"a": 0.141, "b": 0.127, "c": 0.141}, "Zn": {"a": 0.136, "b": 0.1, "c": 0.139}, "N": {"a": 0.134, "b": 0.122, "c": 0.132}, "H": {"a": 0.212, "b": 0.213, "c": 0.211}}}, "structure": {"cell": {"a": 4.896, "b": 15.46, "c": 9.91}, "sites": [["Li", "4a", 0.0034, 0, 0], ["Li", "4b", 0, 0.3418, 0.25], ["Li", "4b", 0, 0.8409, 0.25], ["Li", "4b", 0, 0.9978, 0.25], ["Zn", "4b", 0, 0.1699, 0.25], ["N", "8c", 0.2028, 0.0867, 0.3738], ["N", "8c", 0.2387, 0.0812, 0.8683], ["N", "8c", 0.2492, 0.2529, 0.148], ["H", "8c", 0.0745, 0.2814, 0.6365], ["H", "8c", 0.0862, 0.4533, 0.3835], ["H", "8c", 0.0981, 0.4205, 0.8466], ["H", "8c", 0.1783, 0.2584, 0.0518], ["H", "8c", 0.2181, 0.1185, 0.4636], ["H", "8c", 0.2323, 0.1198, 0.9519]], "relaxed_in": "r²SCAN", "starting_structure": "a calculated one from the Materials Project"}, "ground_state": {"method": "r²SCAN", "program": "dft", "energy_above_hull_meV_per_atom": 0, "magnetic_order": "none"}, "notes_on_the_results": {"notes": ["The optical frequencies at Γ are without the shift of the longitudinal modes, which takes none above the highest.", "The zone's boundary is listed only where a wave doubles the cell. The softest mode there has 44% of its kinetic energy on Zn, 39% on N and 12% on Li, and moves the atoms mostly along a."]}, "run_times": {"this_property": ["r²SCAN single point (46 atoms, 48 k-points): 36 s on 4 vCPUs (AMD EPYC).", "r²SCAN single point, 320 runs: from 7 s (46 atoms, 48 k-points) to 31 s (92 atoms, 24 k-points) on 16 vCPUs, summing to 81 min.", "r²SCAN DFPT permittivity and Born charges with their ground state (46 atoms, 45 k-points, further k-points of its own for the field's response): 20 s on 16 vCPUs (AMD EPYC).", "phonopy, phonon spectrum and thermal properties from given force constants (46 atoms): 20 s on 4 vCPUs (Intel Xeon).", "phonopy, phonon density of states from given force constants (46 atoms): 7 s on 4 vCPUs (Intel Xeon).", "phonopy, phonon dispersion from given force constants (46 atoms): 2 s on 4 vCPUs (Intel Xeon).", "Together these used 22 vCPU-hours."]}}